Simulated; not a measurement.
{"formula": "RbFeTc2O8", "space_group": "P-3m1", "property": "magnetocrystalline anisotropy and orbital moments", "method": {"name": "r²SCAN with spin–orbit coupling, by second variation with a local stand-in for r²SCAN's exchange–correlation kernel in the spins' response", "program": "dft", "known_error": "On 20 ferromagnetic metals in our tests, given their measured structures and orders, it had the measured easy direction for 15 and the anisotropy constant within a factor of two for 10, but another order can reverse its sign."}, "notes": ["These values belong to the calculated collinear order, which may well not be the real one, and another order would have others.", "The finest k-mesh has 1,440 points, with 121 empty bands and a smearing of 0.1 eV.", "An element's sites are numbered as they come in the structure.", "The remaining notes are on the crystal's structure and ground state.", "r²SCAN+U can choose the wrong magnetic order, or give one to a crystal that really has none."], "caution": "The crystal's structure or ground state is in some doubt; see the notes after the results.", "values": {"anisotropy_constant_MJ_per_m3": null}, "structure": {"cell": {"a": 5.748, "c": 7.368}, "sites": [["Rb", "1a", 0, 0, 0], ["Fe", "1b", 0, 0, 0.5], ["Tc", "2d", "1/3", "2/3", 0.2607], ["O", "2d", "1/3", "2/3", 0.0272], ["O", "6i", 0.1676, 0.8324, 0.3374]], "relaxed_in": "r²SCAN+U (U = 2.5 eV on Fe)", "starting_structure": "a calculated one from the Alexandria database"}, "ground_state": {"method": "r²SCAN+U", "program": "dft", "energy_above_hull_meV_per_atom": 94, "magnetic_order": "ferromagnetic", "kind_of_order_is_decided_in_this_method": false}, "notes_on_the_results": {"notes": ["None of the figures below is given as a value, since it is an oxide or a halide that comes out as a metal, which is often false and then spoils the anisotropy.", "Spin–orbit coupling is added to the collinear state by second variation. In r²SCAN the spin moments within atomic spheres are Fe 3.50, Tc −0.21, O1 −0.06 μB. This calculation leaves out the U, so its moments and gap differ from the ground state's. The net spin moment gives μ₀M = 0.17 T.", "The easiest direction comes out as c. Spins along [210] cost 0.227 meV per magnetic atom more, and along b, the hardest, 0.227. The barrier between the first two is K = 0.172 MJ/m³, to within about 0.049 from the k-points and their smearing. The order has less symmetry than the crystal, and these directions are for one of its domains.", "Orbital moments within atomic spheres, in second variation, with the spins along c and then along [210], and positive where parallel to the atom's spin: Fe 0.058 and 0.070; Tc −0.024 and −0.020; O1 −0.002 and 0.003 μB.", "The remaining notes are on the crystal's structure and ground state.", "The magnetic order is undecided, since the lowest states are too close to rank with confidence.", "The crystal comes out as a metal with its U, which suits insulators: a U favours moments, and an order of charges or orbitals that would open a gap can be missed."]}, "run_times": {"this_property": ["r²SCAN single point with force-theorem magnetic anisotropy, 2 runs (12 atoms, 180 k-points, spin-polarised): 62 s and 4.7 min (1,440-point k-mesh for the non-self-consistent bands) on 16 vCPUs (Intel Xeon).", "pymatgen, Ewald sums of magnetic dipoles: 1 s on 4 vCPUs (AMD EPYC).", "Together these used 92 vCPU-minutes."]}}